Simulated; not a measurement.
{"formula": "RbKPtP2", "space_group": "Cmcm", "property": "Bader charges", "method": {"name": "r²SCAN+rVV10, with Bader's analysis of the density", "program": "our DFT code", "known_error": "In our tests on over 100 crystals, our DFT code's and VASP's mean charges of an element differed by 0.01 e in the median, and by about 0.3 e at most, in perchlorates, where our DFT code's match a calculation with all the electrons."}, "notes": ["A Bader charge is not an oxidation state: in a salt it's usually smaller, and in an alloy it also counts how the atoms share the space.", "Our own script averages the atoms' charges, and gives any maximum of the density on a bond between two like atoms of a non-metal or metalloid to those atoms.", "The values leave out spin–orbit coupling."], "caution": "The crystal's structure or ground state is in some doubt; see the notes after the results.", "structure": {"cell": {"a": 6.199, "b": 14.765, "c": 5.973}, "sites": [["Rb", "4c", 0, 0.2095, 0.25], ["K", "4c", 0, 0.5703, 0.25], ["Pt", "4a", 0, 0, 0], ["P", "8g", 0.176, 0.8957, 0.25]], "relaxed_in": "r²SCAN+rVV10", "starting_structure": "a calculated one, made by putting other elements into a structure from the Materials Project or the Crystallography Open Database and relaxing it with the learned potential PET-OMat"}, "values": {"mean_charges_e": {"Rb": 0.76, "K": 0.79, "Pt": -0.46, "P": -0.55}, "mean_basin_volumes_Å3": {"Rb": 29.4, "K": 22.7, "Pt": 23.8, "P": 30.4}}, "ground_state": {"method": "r²SCAN+rVV10", "program": "our DFT code", "energy_above_hull_meV_per_atom": 32, "magnetic_order": "none"}, "notes_on_the_results": {"notes": ["The remaining notes are on the crystal's structure and ground state.", "At its size, the gap in r²SCAN+rVV10 is typically 20 to 40% too narrow, by our tests, and can be under half the real one."]}, "run_times": {"this_property": ["Our DFT code, r²SCAN+rVV10 single point with Bader charges (10 atoms, 160 k-points): 42 s on 4 vCPUs (Intel Xeon)."]}}